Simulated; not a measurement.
{"formula": "Na2MnGe2Se6", "space_group": "I4/mcm", "property": "relaxed structure and ground state", "method": {"name": "PBE", "program": "VASP 6.6.1", "in_general": "The crystal is relaxed with density functional theory in VASP, a plane-wave PAW code, using PBE, a GGA functional, with spin. DFT starts from a learned potential's guess (PET-MAD or PET-OMat) where that lies near the starting structure, and from the starting structure too where the guess goes far. A few collinear magnetic orders are tried wherever a moment survives, and the relaxation keeps the starting symmetry unless such an order lowers it. All this is at 0 K, for perfectly ordered crystals, without zero-point energy, spin–orbit coupling, a Hubbard U or long-range dispersion forces. VASP gives the energies, forces and stresses, and our own optimiser moves the atoms and the cell, with the stress corrected for the finite cutoff."}, "structure": {"cell": {"a": 7.967, "c": 19.173}, "sites": [["Na", "8f", 0, 0, 0.1191], ["Mn", "4b", 0, 0.5, 0.25], ["Ge", "8g", 0, 0.5, 0.0842], ["Se", "8h", 0.162, 0.662, 0], ["Se", "16l", 0.1674, 0.6674, 0.3403]], "relaxed_in": "PBE", "starting_structure": "a measured one from the Crystallography Open Database", "before_relaxation": {"space_group": "I4/mcm", "cell": {"a": 7.772, "c": 19.077}, "sites": [["Na", "8f", 0, 0, 0.113], ["Mn", "4b", 0, 0.5, 0.25], ["Ge", "8g", 0, 0.5, 0.0842], ["Se", "8h", 0.1624, 0.6624, 0], ["Se", "16l", 0.1705, 0.6705, 0.3423]]}}, "values": {"volume_Å3_per_atom": 27.66, "density_g_per_cm3": 3.93, "formation_energy_eV_per_atom": -0.575, "band_gap_eV": 1.05, "least_direct_gap_eV": 1.08, "magnetic_order": "antiferromagnetic", "net_spin_moment_μB_per_formula_unit": 0.0, "largest_atomic_spin_moment_μB": 4.14}, "measured": ["Measured at 153 K: a = 7.772 Å and c = 19.077 Å (Zhou et al., Journal of Materials Chemistry C, 2016; COD 7235124). The relaxed volume is 5.6% larger. In the measured cell, the relaxed fractional coordinates put every atom within 0.12 Å of its measured place."], "notes_on_the_results": {"notes": ["Relaxed Na₂MnGe₂Se₆: space group I4/mcm, 22 atoms in the primitive cell, 27.66 Å³ per atom, 3.93 g/cm³", "Neighbours: Na has 8 Se (4 at 3.07 and 4 at 3.76 Å). Mn has 4 Se at 2.56 Å [MnSe₄ tetrahedron, angles 95 to 117°]. Ge has 4 Se (2 at 2.38 and 2 at 2.44 Å) [GeSe₄ tetrahedron, angles 97 to 114°]. Se1 has 2 Ge at 2.44 Å (83° apart) and 4 Na at 3.76 Å. Se2 has 1 Ge at 2.38 Å, 1 Mn at 2.56 Å (Ge–Se–Mn 80°) and 2 Na at 3.07 Å. The shortest Mn–Ge distance is 3.18 Å and Ge–Ge 3.23 Å.", "DFT ends in this structure both from the starting structure and from a learned potential's guess.", "Formation energy: −0.575 eV per atom, from bcc Na (space group Im-3m), α-Mn (space group I-43m, taken as ferrimagnetic, unlike the real metal), Ge (space group Fd-3m) and trigonal Se (space group P3_121).", "Magnetism: antiferromagnetic, with no net moment. Spins are opposed in all of the Mn–Mn pairs at 5.63 Å and in none at 7.97 Å. The spins form alternating (100) layers, 4.0 Å apart. The moments within atomic spheres, whose radii are about 0.4 of each atom's shortest bond and so grow with it, are Mn ±4.14 μB.", "This is the lowest state found from seven collinear starts. On the structure relaxed from parallel spins, rougher runs with fewer k-points give the states these energies in meV per Mn, by the share of Mn–Mn pairs that are opposed: this order (all at 5.63 Å and none at 9.59 Å), −13.3; half at 5.63 Å and half at 9.59 Å, −11.0; none at 5.63 Å and all at 9.59 Å, −10.3; half at 5.63 Å and all at 9.59 Å, −8.7; parallel, 0. With the full k-points, and relaxed only where that promised a gain, this state lies 15.2 meV per Mn below parallel spins. Relaxing this order promised next to no gain, so its structure is the one to which the parallel start relaxed. The list leaves out further states, from −8.0 up.", "Band gap (PBE): 1.05 eV, indirect. The least direct gap is 1.08 eV. That is in the zone of the magnetic cell, which is twice as large as the crystal's primitive cell and folds its bands."]}, "run_times": {"this_calculation": ["VASP, PBE single point, 14 runs (spin-polarised): from 78 s (22 atoms, 9 k-points, light settings) to 14 min (44 atoms, 16 k-points, light settings) on 32 vCPUs (AMD EPYC), summing to 73 min.", "The learned potential PET-OMat, finite-difference Hessian to precondition DFT's relaxation, 4 runs (22 atoms): 8 to 10 s each on 4 vCPUs (AMD EPYC), summing to 37 s.", "VASP, PBE relaxation, 4 runs (22 atoms, spin-polarised): from 3.4 min (9 k-points, 3 steps) to 5.4 min (9 k-points, 4 steps) on 32 vCPUs, summing to 17 min.", "VASP, PBE single point with band energies (44 atoms, 16 k-points, bands at 36 k-points, spin-polarised): 57 min on 32 vCPUs (AMD EPYC).", "Together these used 79 vCPU-hours."]}}